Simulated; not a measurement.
{"formula": "(H3O)NO3·2H2O", "space_group": "P2_12_12_1", "property": "orbital make-up of the electronic states", "method": {"name": "r²SCAN+rVV10, with Löwdin's projections of the states", "program": "our DFT code", "known_error": "In our tests on 61 crystals, our DFT code and VASP agreed within 0.05 eV on a centre and 1 point on a share nine times in ten, but another choice of orbitals often changes a share by 10 to 60% of itself, and typically moves a centre by 0.1 eV, or by 0.3 for an early metal's d and 0.7 for a metal's p."}, "notes": ["Our DFT code projects the states on free atoms' orbitals, made orthogonal by Löwdin's method, and our own script averages over energy, so counts and shares are approximate.", "A shell's centre is the mean energy of the middle 80% of its filled states, over all its element's atoms, and its marks are the means around their 10% and 90% points. Its count includes its share of the bonds, so a formally empty shell has one too.", "What a shell has below the lowest energy that is counted, as in the 2s bands of N, O and F, is left out, so its count can be short.", "Energies are from the valence-band top, and states are counted down to −12 eV. A shell may have gaps between its marks, so its centre is a mean and needn't be a level. Weight in a distant band can pull a mark far out, and the centre too.", "The shares of the highest filled and the lowest empty state are means over any states that are degenerate with them. Those within 0.3 eV can differ, since a flatter band nearby can outweigh that state.", "The rest of the states lies in shells that aren't named, such as most elements' outer s, or in no orbital, as between the atoms.", "The remaining notes are on the crystal's structure and ground state.", "In a crystal of molecules, the gap in r²SCAN+rVV10 was typically 35 to 45% narrower than by G₀W₀ in our tests."], "caution": "The crystal's structure or ground state is in some doubt; see the notes after the results.", "values": {"filled_shells": {"N 2p": {"electrons_per_atom": 1.8, "centre_eV": -7.46, "lower_mark_eV": -8.1, "upper_mark_eV": -6.6}, "H 1s": {"electrons_per_atom": 0.4, "centre_eV": -7.22, "lower_mark_eV": -8.5, "upper_mark_eV": -4.5}, "O 2p": {"electrons_per_atom": 4.7, "centre_eV": -3.59, "lower_mark_eV": -7.9, "upper_mark_eV": -0.8}}, "shares_within_0.3_eV_of_the_valence_band_top_percent": {"O 2p": 99, "the rest": 1}, "shares_within_0.3_eV_of_the_conduction_band_bottom_percent": {"O 2p": 57, "N 2p": 38, "H 1s": 1, "the rest": 4}, "shares_of_the_highest_filled_state_percent": {"O 2p": 99}, "shares_of_the_lowest_empty_state_percent": {"O 2p": 55, "N 2p": 37, "H 1s": 2, "the rest": 6}}, "structure": {"cell": {"a": 3.283, "b": 9.341, "c": 14.505}, "sites": [["N", "4a", 0.1761, 0.2258, 0.1667], ["H", "4a", 0.0595, 0.8181, 0.1651], ["H", "4a", 0.0491, 0.5324, 0.666], ["H", "4a", 0.1134, 0.9119, 0.5391], ["H", "4a", 0.1488, 0.2886, 0.6154], ["H", "4a", 0.16, 0.0904, 0.5548], ["H", "4a", 0.1777, 0.0179, 0.4491], ["H", "4a", 0.2907, 0.9276, 0.8041], ["O", "4a", 0.0235, 0.1098, 0.1914], ["O", "4a", 0.1129, 0.9507, 0.8564], ["O", "4a", 0.0437, 0.008, 0.5122], ["O", "4a", 0.1703, 0.7933, 0.1047], ["O", "4a", 0.1854, 0.7579, 0.587], ["O", "4a", 0.1948, 0.3296, 0.2222]], "relaxed_in": "r²SCAN+rVV10", "starting_structure": "a calculated one from the Materials Project"}, "ground_state": {"method": "r²SCAN+rVV10", "program": "our DFT code", "energy_above_hull_meV_per_atom": 0, "magnetic_order": "none"}, "notes_on_the_results": {"notes": ["The remaining notes are on the crystal's structure and ground state.", "Learned potentials relaxed some other structures of this formula and put them higher, and DFT didn't calculate them, so one may still be lower."]}, "run_times": {"this_property": ["Our DFT code, r²SCAN+rVV10 single point with density of states (56 atoms, 72 k-points, 408-point k-mesh for the density of states): 2.0 min on 16 vCPUs (AMD EPYC)."]}}